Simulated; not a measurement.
{"formula": "NaNiFeF6", "space_group": "P-31c", "property": "relaxed structure and formation energy", "method": {"name": "r²SCAN+U (U = 2.4 eV on Ni and 2.5 eV on Fe)", "program": "dft", "known_error": "On oxides and halides with a U in our tests, it missed measured formation enthalpies by 0.03 eV per atom and volumes by 1% on average. Its competing phases and elements may have used any of our builds. Put on one zero, their energies agreed within 0.13 meV per atom in nine of ten, but about one magnetic run in fifty ended in another state."}, "notes": ["A learned potential took the relaxation's first steps, and DFT finished it. No distortion of lower symmetry was looked for, except any that an order of spins or orbitals brings, so the crystal may be unstable against one.", "The hull is built from a list of measured and predicted phases of these elements, in the same method. Most of those were relaxed by a learned potential and then loosely by DFT, which in a few left the potential's cell as it was.", "The energies of the metals with a U, and of O₂, F₂ and Cl₂, each have a shift that is fitted to measured formation enthalpies.", "In our tests on fluorides of Cr and Co, the method favoured the metal's higher valence by about 0.2 eV per metal atom, which bears on the energy above the hull.", "The formation energy is relative to bcc Na, Ni's fitted energy, Fe's fitted energy and F₂'s fitted energy.", "Our list of phases has no other structure of this formula, so none was compared.", "In our tests on five chlorides and bromides, the gap in r²SCAN with a U was up to 1.5 eV too narrow. We have tested no fluoride, whose gap may be several eV too narrow.", "r²SCAN+U can choose the wrong magnetic order, or give one to a crystal that really has none."], "caution": "Some of these results are doubtful; see the notes after them.", "values": {"formation_energy_eV_per_atom": -2.617, "energy_above_hull_meV_per_atom": 14, "band_gap_eV": 3.48, "gap_is_direct": false, "least_direct_gap_eV": 3.51, "density_g_per_cm3": 3.68, "volume_Å3_per_atom": 12.62, "magnetic_order": "antiferromagnetic", "kind_of_order_is_decided_in_this_method": false, "net_moment_μB_per_formula_unit": 0.0, "dimensions_of_bonding": 3, "is_polar": false, "nearest_neighbours_Å": {"Fe–F": 1.95, "Ni–F": 2.01, "Na–F": 2.32}, "neighbours": {"Na": "6 F at 2.32 Å [NaF₆ octahedron]", "Ni": "6 F at 2.01 Å [NiF₆ octahedron, angles 80 to 95°]", "Fe": "6 F at 1.95 Å [FeF₆ octahedron, angles 83 to 93°]", "F": "1 Fe at 1.95 Å, 1 Ni at 2.01 Å (Fe–F–Ni 99°) and 1 Na at 2.32 Å"}, "shortest_distances_of_other_pairs_Å": {"Ni–Fe": 3.01, "Na–Ni": 3.86, "Na–Fe": 3.86}, "lowest_mixture_of_other_formulas": [{"formula": "NaFeF4", "space_group": "P2_1/c", "share_of_atoms": 0.667, "formation_energy_eV_per_atom": -2.792, "structure_is_from": "the Materials Project"}, {"formula": "NiF2", "space_group": "P4_2/mnm", "share_of_atoms": 0.333, "formation_energy_eV_per_atom": -2.309, "structure_is_from": "the Materials Project"}], "energy_above_that_mixture_meV_per_atom": 14}, "structure": {"cell": {"a": 5.208, "c": 9.674}, "sites": [["Na", "2b", 0, 0, 0], ["Ni", "2c", "1/3", "2/3", 0.25], ["Fe", "2d", "2/3", "1/3", 0.25], ["F", "12i", 0.0092, 0.365, 0.6403]], "relaxed_in": "r²SCAN+U (U = 2.4 eV on Ni and 2.5 eV on Fe)", "before_relaxation": {"source": "a calculated one from the Alexandria database", "space_group": "P-31c", "cell": {"a": 5.275, "c": 9.834}, "sites": [["Na", "2b", 0, 0, 0], ["Ni", "2c", "1/3", "2/3", 0.25], ["Fe", "2d", "2/3", "1/3", 0.25], ["F", "12i", 0.01, 0.3672, 0.6411]]}}, "notes_on_the_results": {"notes": ["Through its 6 F, Na shares corners with 6 Ni and 6 Fe. Through its 6 F, Ni shares edges with 3 Fe, and corners with 6 Na. Through its 6 F, Fe shares edges with 3 Ni, and corners with 6 Na.", "The magnetic order is undecided, since the lowest states are too close to rank with confidence.", "Occupations of the d shells' natural orbitals, out of 1 for each spin, with U = 2.5 eV on Fe and 2.4 eV on Ni: Ni, majority 1.00 × 5 and minority 1.00 × 3, 0.10 × 2; Fe, majority 1.00 × 2, 0.99 × 3 and minority 0.21 × 2, 0.08 × 2, 0.07.", "The band gap is indirect, from a point near k = (0.25, 0.25, 0.33) to Γ. The least direct gap lies at A. Here k is in the reciprocal axes of the conventional cell."]}, "run_times": {"relaxation_and_ground_state": ["The learned potential PET-OMat, first guess at the structure, which DFT may not use (18 atoms): 13 s on 4 vCPUs (Intel Xeon).", "r²SCAN+U single point, 11 runs (18 atoms): from 4 s (48 k-points, light settings) to 16 s (48 k-points, spin-polarised, light settings) on 4 vCPUs, summing to 99 s.", "r²SCAN+U single point, 12 runs (spin-polarised): from 6 s (36 atoms, 24 k-points, light settings) to 20 s (18 atoms, 196 k-points) on 16 vCPUs, summing to 2.2 min.", "r²SCAN+U relaxation, 2 runs (18 atoms, spin-polarised): 8 s (48 k-points, 6 steps) and 8 s (196 k-points, 4 steps) on 16 vCPUs (AMD EPYC).", "r²SCAN+U single point with band energies, 2 runs (18 atoms, 196 k-points, spin-polarised): 11 s (bands at 52 k-points) and 11 s (bands at 45 k-points) on 16 vCPUs (AMD EPYC).", "Together these used 53 vCPU-minutes."]}}